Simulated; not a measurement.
{"property": "binding energies and charge levels of a defect pair", "host": "monoclinic HfO₂", "formula": "HfO2", "space_group": "P2_1/c", "defect": "Ca on a site of Hf next to N on a site of O", "symbol": "Ca_Hf–N_O", "method": "The defects' values and the gaps are calculated by DFT, and not measured. The main ones are the hybrid HSE06's, with PBE0's and r²SCAN's beside them where those were obtained. The program is the DFT code, a plane-wave PAW code, at 420 eV, with one mean-value k-point in each supercell. In every functional the cell is held at r²SCAN's lattice, and the host's sites and the distances between them are r²SCAN's. At each charge r²SCAN relaxed many starts in the small cell (sites, bonds made or broken, spins and random moves), and the best of those in the main cell. HSE06 then relaxed the best few at the charges that might be stable, with further starts where a carrier might settle on one atom. PBE0, whose gap is wider, relaxed HSE06's lowest states again. Charged cells have Kumagai and Oba's correction (Phys. Rev. B 89, 195205), by our own code, with the static permittivity. Band edges are the perfect crystal's in the same functional, a hybrid's from a coarse mesh plus r²SCAN's change to a fine one, and they aren't shifted to the measured gap. As a check of the size, r²SCAN's lowest structures were relaxed again in the large cell. There is no spin–orbit coupling, dispersion term or vibrational energy. Each run's spin is collinear and fixed. Open shells with no net spin were tried only on dangling bonds in a covalent crystal, or where some moments had turned over by themselves. Holes on separate anions were mostly tried only with parallel spins, so their net spin is undecided.", "known_error": "Against 60 measured levels of pairs, most of them in Si and none a deep one in an oxide, this method's HSE06 missed by 0.09 eV on average and by at most 0.42, so close levels or spins may be in the wrong order, and 14 of the 60 came out metastable or at or beyond a band's edge. Against 18 measured binding energies HSE06 missed by 0.21 eV on average and by at most 0.74, nearly always binding too strongly. Other functionals' values weren't checked against measurements. Levels in wide-gap oxides and nitrides are probably less sure, since they move with the share of exact exchange. The large cell moved about 95% of r²SCAN's levels and bindings by 0.09 eV or less, though it tends to move a layered host's further. Searching 61 defects again, with three times the random moves, found a lower state in HSE06 for 5 of them, by 0.2 to 0.5 eV, and at 7 of 183 stable charges.", "definitions": "The two parts are nearest neighbours of their kinds of site, and an interstitial lies beside its partner or on an atom beside it. A binding energy is the separate parts' energy less the pair's, so it's positive where they attract. At a fixed charge the parts share it in the cheapest way that their counted states allow, which may leave a hole (h⁺) or an electron (e⁻) to the crystal. At a given Fermi level each has its own stable charge, and electrons come and go at that level. A neutral defect is the lowest of its neutral state and its charged ones with their carriers given to the crystal, at the band's edge or self-trapped. Each charge has the lowest sites, shape and spin that were found for it, so a level may join states on unlike sites. Levels are thermodynamic. Stable charges, structures and unlabelled values are HSE06's. A level at or just beyond an edge is of a localised state, and may lie inside the real gap, above all where HSE06's is too narrow. Another functional's values are for the same charges, from its own valence band, and may lie outside its own gap. They're left out where no such state was obtained in it, or its lowest isn't counted. A state isn't counted if a carrier has over 30% of its weight spread on the far half of the atoms, so shallow, hydrogen-like levels are missing, and such a donor or acceptor shows as charged across the gap. Nor is one in which the host breaks down at an extreme charge, by joining its anions with more holes than the parts bring or by further atoms leaving their sites, though most that have a milder charge's shape do count, as do most pairs with v_O at +2. Such states weren't searched in full. A state's energy is its cell's less the perfect cell's, with its electrons exchanged at the valence band's top and no reservoir for its atoms. Its nearest atoms are in Å from its middle. An atom's moment is the spin in its share of the cell, which can be a neighbour's dangling bond's. A small v is a vacancy.", "notes_with_values_in_HSE06_unless_they_name_another_method": ["Some of these results are doubtful; see the notes after them."], "band_gap_eV": {"HSE06": 5.69, "PBE0": 6.45, "r2SCAN": 4.59}, "binding_energies": {"at_fixed_charge": [{"reaction": "Ca_Hf(0) + N_O(+5) → Ca_Hf–N_O(+5)", "binding_eV": {"HSE06": 1.51, "PBE0": 1.5, "r2SCAN": 1.48, "r2SCAN_in_the_large_cell": 1.45}}, {"reaction": "Ca_Hf(0) + N_O(+4) → Ca_Hf–N_O(+4)", "binding_eV": {"HSE06": 1.86, "PBE0": 1.85, "r2SCAN": 1.8, "r2SCAN_in_the_large_cell": 1.81}}, {"reaction": "Ca_Hf(0) + N_O(+3) → Ca_Hf–N_O(+3)", "binding_eV": {"HSE06": 2.47, "PBE0": 2.47, "r2SCAN": 2.55, "r2SCAN_in_the_large_cell": 2.57}}, {"reaction": "Ca_Hf(-2) + N_O(+4) → Ca_Hf–N_O(+2)", "binding_eV": {"HSE06": 2.7, "PBE0": 2.71, "r2SCAN": 2.66, "r2SCAN_in_the_large_cell": 2.67}}, {"reaction": "Ca_Hf(-2) + N_O(+3) → Ca_Hf–N_O(+1)", "binding_eV": {"HSE06": 2.29, "PBE0": 2.3, "r2SCAN": 2.34, "r2SCAN_in_the_large_cell": 2.38}}, {"reaction": "Ca_Hf(-2) + N_O(+2) → Ca_Hf–N_O(0)", "binding_eV": {"HSE06": 1.45, "PBE0": 1.46, "r2SCAN": 1.42, "r2SCAN_in_the_large_cell": 1.42}}, {"reaction": "Ca_Hf(-2) + N_O(0) → Ca_Hf–N_O(-2)", "binding_eV": {"HSE06": 0.13, "PBE0": 0.13, "r2SCAN": 0.13, "r2SCAN_in_the_large_cell": 0.13}}, {"reaction": "Ca_Hf(-2) + N_O(-1) → Ca_Hf–N_O(-3)", "binding_eV": {"HSE06": -0.79, "PBE0": -0.79, "r2SCAN": -0.75, "r2SCAN_in_the_large_cell": -0.78}}], "by_fermi_level_in_HSE06": [{"fermi_level": "the host's own trapped hole's", "reaction": "Ca_Hf(0) + N_O(+6) + e⁻ → Ca_Hf–N_O(+5)", "doubt": "Undecided, since in HSE06 it would move by -1.1 eV with the rearranged states that aren't counted.", "binding_eV": {"HSE06": 1.4}}, {"fermi_level": "mid-gap", "reaction": "Ca_Hf(-2) + N_O(-1) → Ca_Hf–N_O(-3)", "binding_eV": {"HSE06": -0.79}}, {"fermi_level": "the conduction band's bottom", "reaction": "Ca_Hf(-2) + N_O(-1) → Ca_Hf–N_O(-3)", "binding_eV": {"HSE06": -0.79}}], "between_neutral_defects_in_HSE06": {"binding_eV": {"HSE06": 2.57}, "with_their_carriers_in_the_crystal": []}, "further_apart_in_r2SCAN": {"charge": -3, "about": "Some pairings beyond nearest neighbours, on the nearest pair's kinds of site, each relaxed once at its spin, with no search. A negative energy means that it's bound more strongly.", "pairings": [{"sites_apart_Å": 3.84, "energy_above_the_nearest_pair_eV": {"r2SCAN": -0.41}}, {"sites_apart_Å": 4.02, "energy_above_the_nearest_pair_eV": {"r2SCAN": -0.38}}, {"sites_apart_Å": 4.24, "energy_above_the_nearest_pair_eV": {"r2SCAN": -0.4}}, {"sites_apart_Å": 4.36, "energy_above_the_nearest_pair_eV": {"r2SCAN": -0.43}}, {"sites_apart_Å": 4.45, "energy_above_the_nearest_pair_eV": {"r2SCAN": -0.38}}, {"sites_apart_Å": 4.49, "energy_above_the_nearest_pair_eV": {"r2SCAN": -0.24}}, {"sites_apart_Å": 4.6, "energy_above_the_nearest_pair_eV": {"r2SCAN": -0.39}}, {"sites_apart_Å": 4.92, "energy_above_the_nearest_pair_eV": {"r2SCAN": -0.48}}]}}, "stable_charges_in_HSE06": [5, 4, 3, 2, 1, 0, -2, -3], "charge_transition_levels": [{"transition": "(+5/+4)", "above_valence_band_eV": {"HSE06": 0.19, "PBE0": 0.55, "r2SCAN": -0.48, "r2SCAN_in_the_large_cell": -0.51}, "below_conduction_band_in_HSE06_eV": 5.5}, {"transition": "(+4/+3)", "above_valence_band_eV": {"HSE06": 0.71, "PBE0": 1.08, "r2SCAN": -0.24, "r2SCAN_in_the_large_cell": -0.24}, "below_conduction_band_in_HSE06_eV": 4.98}, {"transition": "(+3/+2)", "above_valence_band_eV": {"HSE06": 0.89, "PBE0": 1.27, "r2SCAN": 0.17, "r2SCAN_in_the_large_cell": 0.2}, "below_conduction_band_in_HSE06_eV": 4.8}, {"transition": "(+2/+1)", "above_valence_band_eV": {"HSE06": 1.73, "PBE0": 2.11, "r2SCAN": 0.83, "r2SCAN_in_the_large_cell": 0.81}, "below_conduction_band_in_HSE06_eV": 3.96}, {"transition": "(+1/0)", "above_valence_band_eV": {"HSE06": 2.04, "PBE0": 2.42, "r2SCAN": 1.27, "r2SCAN_in_the_large_cell": 1.28}, "below_conduction_band_in_HSE06_eV": 3.65}, {"transition": "(0/-2)", "above_valence_band_eV": {"HSE06": 2.44, "PBE0": 2.83, "r2SCAN": 1.6, "r2SCAN_in_the_large_cell": 1.61}, "below_conduction_band_in_HSE06_eV": 3.25}, {"transition": "(-2/-3)", "above_valence_band_eV": {"HSE06": 2.5, "PBE0": 2.9, "r2SCAN": 1.78, "r2SCAN_in_the_large_cell": 1.8}, "below_conduction_band_in_HSE06_eV": 3.19}], "levels_of_metastable_charges_between": [{"transition": "(0/-1)", "above_valence_band_eV": {"HSE06": 2.52, "r2SCAN": 1.76}, "below_conduction_band_in_HSE06_eV": 3.17}, {"transition": "(-1/-2)", "above_valence_band_eV": {"HSE06": 2.36, "r2SCAN": 1.43}, "below_conduction_band_in_HSE06_eV": 3.32}], "parts_alone": {"Ca_Hf": {"stable_charges_in_HSE06": [0, -2], "charge_transition_levels": [{"transition": "(0/-2)", "above_valence_band_eV": {"HSE06": 1.22, "PBE0": 1.6, "r2SCAN": 0.4, "r2SCAN_in_the_large_cell": 0.41}, "below_conduction_band_in_HSE06_eV": 4.47}], "levels_of_metastable_charges_between": [{"transition": "(0/-1)", "above_valence_band_eV": {"HSE06": 1.55, "PBE0": 1.93, "r2SCAN": 0.52, "r2SCAN_in_the_large_cell": 0.55}, "below_conduction_band_in_HSE06_eV": 4.13}, {"transition": "(-1/-2)", "above_valence_band_eV": {"HSE06": 0.89, "PBE0": 1.27, "r2SCAN": 0.27, "r2SCAN_in_the_large_cell": 0.26}, "below_conduction_band_in_HSE06_eV": 4.8}]}, "N_O": {"stable_charges_in_HSE06": [6, 5, 4, 2, -1], "charge_transition_levels": [{"transition": "(+6/+5)", "above_valence_band_eV": {"HSE06": 0.22, "PBE0": 0.6, "r2SCAN": -0.72, "r2SCAN_in_the_large_cell": -0.7}, "below_conduction_band_in_HSE06_eV": 5.47}, {"transition": "(+5/+4)", "above_valence_band_eV": {"HSE06": 0.53, "PBE0": 0.91, "r2SCAN": -0.15, "r2SCAN_in_the_large_cell": -0.15}, "below_conduction_band_in_HSE06_eV": 5.15}, {"transition": "(+4/+2)", "above_valence_band_eV": {"HSE06": 1.26, "PBE0": 1.64, "r2SCAN": 0.43, "r2SCAN_in_the_large_cell": 0.42}, "below_conduction_band_in_HSE06_eV": 4.43}, {"transition": "(+2/-1)", "above_valence_band_eV": {"HSE06": 1.71, "PBE0": 2.1, "r2SCAN": 0.93, "r2SCAN_in_the_large_cell": 0.94}, "below_conduction_band_in_HSE06_eV": 3.97}], "levels_of_metastable_charges_between": [{"transition": "(+4/+3)", "above_valence_band_eV": {"HSE06": 1.31, "PBE0": 1.7, "r2SCAN": 0.51, "r2SCAN_in_the_large_cell": 0.51}, "below_conduction_band_in_HSE06_eV": 4.37}, {"transition": "(+3/+2)", "above_valence_band_eV": {"HSE06": 1.21, "PBE0": 1.58, "r2SCAN": 0.35, "r2SCAN_in_the_large_cell": 0.33}, "below_conduction_band_in_HSE06_eV": 4.48}, {"transition": "(+2/+1)", "above_valence_band_eV": {"HSE06": 1.81, "PBE0": 2.2, "r2SCAN": 1.09, "r2SCAN_in_the_large_cell": 1.09}, "below_conduction_band_in_HSE06_eV": 3.87}, {"transition": "(+1/0)", "above_valence_band_eV": {"HSE06": 1.75, "PBE0": 2.12, "r2SCAN": 0.8, "r2SCAN_in_the_large_cell": 0.82}, "below_conduction_band_in_HSE06_eV": 3.94}, {"transition": "(0/-1)", "above_valence_band_eV": {"HSE06": 1.58, "PBE0": 1.98, "r2SCAN": 0.89, "r2SCAN_in_the_large_cell": 0.9}, "below_conduction_band_in_HSE06_eV": 4.11}]}}, "states": [{"method": "HSE06", "charge": 5, "stable_for_fermi_levels_eV": [0.0, 0.19], "net_spin_μB": 0, "structure": "One O lies between the sites, with 1 N at 1.23 Å, 5 O at 2.14 to 2.75 Å and 1 Hf at 2.20 Å. One Ca lies on a 7-fold site of Hf, with 6 O at 2.15 to 2.39 Å. One N lies between the sites, with 3 O at 1.23 Å and 2 Hf at 2.58 to 2.91 Å. A 3-fold site of O is empty, 1.43 Å from the O, 4.66 Å from the Ca and 2.19 Å from the N. A 3-fold site of O is empty, 1.58 Å from the O, 2.21 Å from the Ca and 2.30 Å from the N. The two empty sites are 2.83 Å apart.", "energy_eV": {"HSE06": 14089.244}, "of_which_Kumagai_Oba_correction_eV": 1.671, "nearest_atoms": ["O 0.24 0.64 0.03", "Ca -1.14 -2.29 -0.29", "N 0.18 0.22 1.19", "O 0.33 0.99 2.14", "O -0.17 -0.94 1.43", "O -1.86 -3.66 -1.78", "O 0.85 -3.09 0.10", "Hf 2.24 0.47 -0.86", "O -2.29 -3.74 0.98", "Hf -1.29 3.16 -0.28", "O 2.76 1.64 0.83", "O -2.06 -0.94 -1.90", "Hf -0.73 0.15 -3.00", "Hf 1.54 2.94 1.97", "O -0.29 3.54 1.55", "O 1.03 1.15 -2.31", "O -2.74 -0.97 0.89", "Hf -2.02 0.06 2.54", "O 2.49 -0.94 0.69", "O 0.13 4.43 -0.96", "O 0.53 -1.36 -3.49", "O -2.16 1.54 1.00", "O -1.69 1.65 -1.64", "O 2.46 4.27 0.75"], "next_state_found": {"method": "HSE06", "higher_by_eV": {"HSE06": 0.47}, "net_spin_μB": 0, "structure": "One Ca lies between the sites, with 7 O at 2.09 to 2.72 Å and 1 N at 2.52 Å. One N lies between the sites, with 3 O at 1.23 to 1.25 Å, 1 Ca at 2.52 Å and 1 Hf at 2.74 Å. A 7-fold site of Hf is empty, 1.40 Å from the Ca and 1.37 Å from the N. A 3-fold site of O is empty, 1.13 Å from the Ca and 2.68 Å from the N. The two empty sites are 2.05 Å apart. Those two atoms are 2.52 Å apart. Of the host's other atoms, these have drawn apart: Hf–O from 2.24 to 3.03 Å."}}, {"method": "HSE06", "charge": 4, "stable_for_fermi_levels_eV": [0.19, 0.71], "net_spin_μB": 1, "structure": "One O lies between the sites, with 1 N at 1.30 Å, 1 Hf at 2.15 Å and 4 O at 2.21 to 2.75 Å. One Ca lies on a 7-fold site of Hf, with 6 O at 2.18 to 2.40 Å. One N lies between the sites, with 3 O at 1.30 to 1.32 Å and 2 Hf at 2.59 to 2.77 Å. A 3-fold site of O is empty, 1.39 Å from the O, 4.61 Å from the Ca and 2.24 Å from the N. A 3-fold site of O is empty, 1.66 Å from the O, 2.16 Å from the Ca and 2.42 Å from the N. The two empty sites are 2.83 Å apart. Its largest moments, in μB, are 0.50 on N, 0.16 on O, 0.15 on O and 0.12 on O.", "energy_eV": {"HSE06": 14089.431}, "of_which_Kumagai_Oba_correction_eV": 0.985, "nearest_atoms": ["O 0.20 0.66 0.06", "Ca -1.18 -2.25 -0.31", "N 0.36 0.18 1.26", "O -0.17 -1.00 1.48", "O 0.15 1.03 2.25", "Hf 2.13 0.45 -0.85", "O 0.79 -3.12 0.04", "O -1.90 -3.66 -1.80", "Hf -1.33 3.13 -0.32", "O -2.34 -3.73 0.95", "O -2.13 -0.95 -1.95", "Hf -0.78 0.15 -3.03", "Hf 1.46 2.88 1.95", "O 2.73 1.61 0.82", "O -2.80 -0.95 0.84", "O 0.96 1.14 -2.35", "O -0.35 3.58 1.51", "O 2.49 -0.99 0.65", "Hf -1.95 0.06 2.43", "O 0.09 4.41 -1.01", "O 0.47 -1.38 -3.53", "O -2.25 1.55 0.94", "O -1.76 1.64 -1.70", "O 1.95 -1.07 3.27", "O 2.39 4.22 0.72"]}, {"method": "HSE06", "charge": 3, "stable_for_fermi_levels_eV": [0.71, 0.89], "net_spin_μB": 0, "structure": "One Ca lies on a 7-fold site of Hf, with 6 O at 2.17 to 2.44 Å. One N lies between the sites, with 3 O at 1.38 to 1.42 Å and 3 Hf at 2.62 to 2.68 Å. A 3-fold site of O is empty, 2.15 Å from the Ca and 2.69 Å from the N. Those two atoms are 3.60 Å apart.", "energy_eV": {"HSE06": 14090.139}, "of_which_Kumagai_Oba_correction_eV": 0.452, "nearest_atoms": ["Ca -1.00 -1.41 -0.33", "N 0.79 1.20 1.38", "O 0.08 0.02 1.33", "O 0.22 1.95 2.42", "O 0.51 1.94 0.20", "O 0.94 -2.31 -0.01", "O -1.71 -2.85 -1.84", "O -2.15 -2.92 0.91", "O -1.94 -0.14 -2.00", "Hf -0.60 0.96 -3.08", "O -2.62 -0.15 0.78", "Hf 2.28 1.29 -0.82", "O 1.13 1.93 -2.38", "O 2.71 -0.21 0.59", "Hf 1.64 3.63 1.88", "O 3.08 2.43 0.79", "Hf -1.70 0.87 2.34", "O 0.65 -0.58 -3.58", "O 2.15 -0.27 3.23", "O -1.58 2.43 -1.75", "O 2.54 2.40 3.43"], "next_state_found": {"method": "HSE06", "higher_by_eV": {"HSE06": 0.04}, "net_spin_μB": 0, "structure": "One Ca lies 0.39 Å from a 7-fold site of Hf, with 6 O at 2.06 to 2.38 Å and 1 N at 2.49 Å. One N lies between the sites, with 2 O at 1.24 to 1.26 Å, 2 Hf at 2.39 to 2.82 Å and 1 Ca at 2.49 Å. A 3-fold site of O is empty, 2.05 Å from the Ca and 2.97 Å from the N. Those two atoms are 2.49 Å apart."}}, {"method": "HSE06", "charge": 2, "stable_for_fermi_levels_eV": [0.89, 1.73], "net_spin_μB": 1, "structure": "One Ca lies 0.32 Å from a 7-fold site of Hf, with 6 O at 2.11 to 2.31 Å and 1 N at 2.49 Å. One N lies between the sites, with 2 O at 1.33 to 1.35 Å, 2 Hf at 2.38 to 2.60 Å and 1 Ca at 2.49 Å. A 3-fold site of O is empty, 2.16 Å from the Ca and 2.98 Å from the N. Those two atoms are 2.49 Å apart. Its largest moments, in μB, are 0.62 on N, 0.16 on O and 0.12 on O.", "energy_eV": {"HSE06": 14091.03}, "of_which_Kumagai_Oba_correction_eV": 0.116, "nearest_atoms": ["Ca -1.05 -0.37 -0.43", "N 0.15 1.60 0.50", "O 0.47 1.27 -0.75", "O 0.15 0.51 1.30", "O -1.64 -1.78 -1.88", "O -2.03 -1.82 0.91", "O 2.93 -1.71 0.74", "O -1.95 0.95 -2.04", "Hf 2.19 -2.93 -0.88", "O -2.46 1.02 0.76", "Hf 1.83 -0.57 2.00", "Hf -1.35 2.10 2.29", "O 1.21 -1.89 -2.41", "O 0.96 4.00 -0.08", "Hf 2.23 2.54 -0.75", "O 0.43 3.13 2.60", "O 0.46 -1.97 2.45", "O 2.74 0.97 0.67", "O 0.33 -3.72 -0.96", "O -1.93 3.55 0.86"], "next_state_found": {"method": "HSE06", "higher_by_eV": {"HSE06": 0.04}, "net_spin_μB": 1, "structure": "One Ca lies on a 7-fold site of Hf, with 6 O at 2.15 to 2.35 Å and 1 N at 2.91 Å. One N lies between the sites, with 2 O at 1.32 to 1.37 Å, 2 Hf at 2.48 to 2.56 Å and 1 Ca at 2.91 Å. A 3-fold site of O is empty, 2.30 Å from the Ca and 2.19 Å from the N. Those two atoms are 2.91 Å apart. Its largest moments, in μB, are 0.65 on N, 0.18 on O and 0.11 on O."}}, {"method": "HSE06", "charge": 1, "stable_for_fermi_levels_eV": [1.73, 2.04], "net_spin_μB": 2, "structure": "One Ca lies on a 7-fold site of Hf, with 6 O at 2.13 to 2.42 Å and 1 N at 2.37 Å. One N lies between the sites, with 1 O at 1.25 Å, 2 Hf at 2.30 to 2.93 Å and 1 Ca at 2.37 Å. A 3-fold site of O is empty, 2.27 Å from the Ca and 1.17 Å from the N. Those two atoms are 2.37 Å apart. Its largest moments, in μB, are 1.31 on N and 0.47 on O.", "energy_eV": {"HSE06": 14092.757}, "of_which_Kumagai_Oba_correction_eV": -0.027, "nearest_atoms": ["Ca -0.86 -1.22 0.04", "N 0.45 0.68 0.56", "O 0.30 0.14 1.68", "O -1.55 -2.60 -1.44", "O 1.13 -2.05 0.46", "O -1.97 -2.63 1.36", "Hf 2.32 1.71 -0.29", "Hf -0.41 1.26 -2.63", "O -1.79 0.14 -1.58", "O -2.33 0.20 1.23", "O 1.35 2.18 -2.08", "O 2.88 0.16 1.08", "O 1.01 3.16 0.37", "O 0.81 -0.30 -3.13", "O -1.36 2.72 -1.30", "Hf -1.34 1.30 2.80", "O 3.20 0.10 -1.52", "O 0.46 2.34 3.04"], "next_state_found": {"method": "HSE06", "higher_by_eV": {"HSE06": 0.12}, "net_spin_μB": 2, "structure": "One N lies between the sites, with 1 O at 1.24 Å, 1 Ca at 2.36 Å and 2 Hf at 2.60 to 2.62 Å. One Ca lies 0.32 Å from a 7-fold site of Hf, with 6 O at 2.19 to 2.31 Å and 1 N at 2.36 Å. A 3-fold site of O is empty, 1.04 Å from the N and 2.26 Å from the Ca. Those two atoms are 2.36 Å apart. Its largest moments, in μB, are 1.26 on N and 0.51 on O."}}, {"method": "HSE06", "charge": 0, "stable_for_fermi_levels_eV": [2.04, 2.44], "net_spin_μB": 1, "structure": "One Ca lies on a 7-fold site of Hf, with 6 O at 2.18 to 2.38 Å and 1 N at 2.42 Å. One N lies between the sites, with 1 O at 1.36 Å, 2 Hf at 2.29 to 2.39 Å and 1 Ca at 2.42 Å. A 3-fold site of O is empty, 2.18 Å from the Ca and 1.57 Å from the N. Those two atoms are 2.42 Å apart. Its largest moments, in μB, are 0.70 on N and 0.18 on O.", "energy_eV": {"HSE06": 14094.798}, "of_which_Kumagai_Oba_correction_eV": 0, "nearest_atoms": ["Ca -0.75 -1.23 -0.07", "N 0.29 0.78 0.80", "O 0.32 -0.18 1.76", "Hf 2.25 1.56 -0.34", "O -1.47 -2.66 -1.55", "O 1.22 -2.13 0.29", "O -1.90 -2.69 1.23", "Hf -1.16 1.18 2.52", "O -1.74 0.06 -1.71", "Hf -0.37 1.17 -2.77", "O 1.38 2.06 -2.19", "O -2.36 0.11 1.05", "O 1.07 3.12 0.24", "O 0.55 2.28 2.93", "O 0.85 -0.41 -3.25", "O 2.92 0.04 0.98", "O -1.83 2.67 1.16", "O -1.32 2.64 -1.43", "O 3.23 -0.01 -1.61"], "next_state_found": {"method": "HSE06", "higher_by_eV": {"HSE06": 0.05}, "net_spin_μB": 1, "structure": "One Ca lies on a 7-fold site of Hf, with 6 O at 2.19 to 2.38 Å. One N lies 0.85 Å from a 3-fold site of O, with 1 O at 1.38 Å and 2 Hf at 2.15 to 2.26 Å. Those two atoms are 3.00 Å apart. Its largest moments, in μB, are 0.77 on N and 0.12 on O."}}, {"method": "HSE06", "charge": -1, "stable_for_fermi_levels_eV": null, "net_spin_μB": 0, "structure": "One Ca lies on a 7-fold site of Hf, with 6 O at 2.17 to 2.35 Å. One N lies between the sites, with 1 O at 1.51 Å and 3 Hf at 2.11 to 2.59 Å. A 3-fold site of O is empty, 2.24 Å from the Ca and 1.14 Å from the N. Those two atoms are 3.19 Å apart.", "energy_eV": {"HSE06": 14097.316}, "of_which_Kumagai_Oba_correction_eV": 0.215}, {"method": "HSE06", "charge": -2, "stable_for_fermi_levels_eV": [2.44, 2.5], "net_spin_μB": 1, "structure": "One Ca lies on a 7-fold site of Hf, with 6 O at 2.17 to 2.36 Å and 1 N at 2.48 Å. One N lies on a 4-fold site of O, with 3 Hf at 2.14 to 2.19 Å, 1 Ca at 2.48 Å and 5 O at 2.60 to 2.77 Å. Those two atoms are 2.48 Å apart. Its largest moments, in μB, are 0.83 on N.", "energy_eV": {"HSE06": 14099.681}, "of_which_Kumagai_Oba_correction_eV": 0.633, "nearest_atoms": ["Ca 0.64 -0.60 0.88", "N -0.64 0.60 -0.88", "Hf -1.16 -1.01 -2.19", "O 2.51 -1.66 1.21", "Hf 1.09 1.63 -1.74", "Hf -1.57 2.05 0.47", "O 1.81 1.10 0.10", "O -0.10 -2.10 -0.65", "O 1.41 0.14 2.92", "O -0.57 -2.18 2.11", "O -1.05 0.66 1.94", "O -0.06 0.59 -3.42", "O -0.02 3.24 -0.54", "O -2.33 2.72 -1.45", "O -2.90 0.12 -2.47", "O -3.36 1.03 0.20"], "next_state_found": {"method": "HSE06", "higher_by_eV": {"HSE06": 0.15}, "net_spin_μB": 1, "structure": "One Ca lies on a 7-fold site of Hf, with 6 O at 2.20 to 2.41 Å and 1 N at 2.32 Å. One N lies on a 4-fold site of O, with 3 Hf at 2.11 to 2.18 Å, 1 Ca at 2.32 Å and 3 O at 2.32 to 2.65 Å. Those two atoms are 2.32 Å apart. Its largest moments, in μB, are 0.76 on N and 0.13 on O."}}, {"method": "HSE06", "charge": -3, "stable_for_fermi_levels_eV": [2.5, 5.69], "net_spin_μB": 0, "structure": "One N lies on a 4-fold site of O, with 3 Hf at 2.03 to 2.10 Å, 1 Ca at 2.34 Å and 2 O at 2.54 to 2.57 Å. One Ca lies on a 7-fold site of Hf, with 6 O at 2.20 to 2.42 Å and 1 N at 2.34 Å. Those two atoms are 2.34 Å apart.", "energy_eV": {"HSE06": 14102.182}, "of_which_Kumagai_Oba_correction_eV": 1.219, "nearest_atoms": ["N -0.59 -0.80 0.61", "Ca 0.59 0.80 -0.61", "Hf 0.14 -2.13 1.96", "Hf -1.99 0.40 1.52", "Hf -1.58 -1.70 -1.01", "O 2.50 -0.25 -0.29", "O 1.80 2.51 -1.36", "O -0.12 -0.70 -2.17", "O 1.41 1.57 1.42", "O -1.08 2.08 0.47", "O -0.62 1.98 -2.34", "O -2.88 -0.24 -0.34", "O -0.99 -3.32 0.34", "O -0.91 -0.62 3.26"], "next_state_found": {"method": "HSE06", "higher_by_eV": {"HSE06": 0.08}, "net_spin_μB": 0, "structure": "One Ca lies on a 7-fold site of Hf, with 6 O at 2.21 to 2.43 Å and 1 N at 2.28 Å. One N lies on a 4-fold site of O, with 3 Hf at 2.05 to 2.09 Å, 1 Ca at 2.28 Å and 2 O at 2.51 to 2.64 Å. Those two atoms are 2.28 Å apart."}}], "search": {"charges_tried": [-5, -4, -3, -2, -1, 0, 1, 2, 3, 4, 5, 6, 7], "r2SCAN_relaxations_in_the_small_cell": 856, "r2SCAN_relaxations_in_the_main_cell": 87, "HSE06_relaxations": 43}, "host_crystal": {"lattice": "relaxed in r²SCAN", "primitive_cell_Å": ["5.1140 0.0000 -0.0063", "0.0000 5.1815 0.0000", "-0.8642 0.0000 5.2243"], "atoms_Å": ["Hf 0.8923 0.2168 1.5230", "Hf 3.3574 4.9648 3.6950", "Hf 3.7896 2.8075 1.0828", "Hf 0.4602 2.3740 4.1351", "O -0.1845 3.8465 2.7241", "O 4.4343 1.3350 2.4938", "O 4.0022 1.2557 5.1060", "O 0.2476 3.9258 0.1120", "O 1.6318 0.8613 3.4243", "O 2.6180 4.3202 1.7937", "O 2.1859 3.4521 4.4058", "O 2.0639 1.7294 0.8121"], "static_permittivity_in_r2SCAN_xx_yy_zz": [19.8, 18.3, 15.0], "supercells": {"small": {"atoms": 96, "nearest_image_Å": 10.6}, "main": {"atoms": 144, "nearest_image_Å": 12.4, "matrix": [[-1, 2, -1], [1, 2, 1], [2, -1, -1]], "k_point": [0.23, -0.23, -0.208]}, "large": {"atoms": 288, "nearest_image_Å": 15.9}}}, "notes_on_the_results": {"notes_with_values_in_HSE06_unless_they_name_another_method": ["Ca_Hf–N_O(+5) has more of the host's atoms off their sites than at -3, so its further carriers may be held by the rearranged host as much as by the defect.", "Ca_Hf–N_O(+5) fits a point charge poorly, so its correction may be off by 0.3 eV, by a rough estimate.", "Ca_Hf–N_O(+4) has more of the host's atoms off their sites than at -3, so its further carriers may be held by the rearranged host as much as by the defect.", "Ca_Hf–N_O(+4) fits a point charge poorly, so its correction may be off by 0.2 eV, by a rough estimate.", "Ca_Hf(0) has more of the host's atoms off their sites than at -2, so its further carriers may be held by the rearranged host as much as by the defect.", "Ca_Hf(+1) has a state in which atoms of the host have joined or left their sites to take the further holes, which isn't counted. It would lie under the less positive charges for a Fermi level below 0.74 eV.", "Ca_Hf(+2) has a state in which atoms of the host have joined or left their sites to take the further holes, which isn't counted. It would lie under the less positive charges for a Fermi level below 0.63 eV.", "N_O(+6) has more of the host's atoms off their sites than at -1, so its further carriers may be held by the rearranged host as much as by the defect.", "N_O(+6) has a charge correction of 3.3 eV, so its energy is less sure.", "N_O(+6) fits a point charge poorly, so its correction may be off by 0.2 eV, by a rough estimate.", "N_O(+5) fits a point charge poorly, so its correction may be off by 0.2 eV, by a rough estimate.", "N_O(+3) has more of the host's atoms off their sites than at -1, so its further carriers may be held by the rearranged host as much as by the defect.", "In HSE06 the host traps a hole by itself, 0.10 eV from the band's edge, so a further one that a defect holds no more than 0.05 eV deeper isn't counted."]}, "run_times": ["search of many r²SCAN relaxations, four at a time, in the small cell, 16 runs (96 atoms): 1,319 to 5,708 s each on 16 vCPUs (AMD EPYC, Intel Xeon).", "r²SCAN relaxation, in the main cell, 96 runs: 78 to 535 s each on 8 vCPUs (AMD EPYC, Intel Xeon).", "HSE06 band edges, in the primitive cell (12 atoms): 17 s on 32 vCPUs (AMD EPYC).", "r²SCAN band edges, in the primitive cell, 2 runs (12 atoms): 8 to 42 s each on 32 vCPUs (AMD EPYC).", "HSE06 relaxation, in the main cell, 44 runs: 7 to 49 s each on one H100.", "r²SCAN relaxation, in the large cell: 94 s on 32 vCPUs (AMD EPYC).", "r²SCAN relaxation, in the large cell, 8 runs: 7 to 15 s each on one H100.", "PBE0 relaxation, in the main cell, 9 runs: 6 to 14 s each on one H100.", "PBE0 band edges, in the primitive cell (12 atoms): 15 s on 32 vCPUs (AMD EPYC)."]}